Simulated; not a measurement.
{"formula": "Nb4Co5Sb5", "space_group": "I-4", "property": "band gap under pressure", "method": {"name": "r²SCAN, from cells of slightly less and more volume with the shape and atoms relaxed, at 0 K", "program": "dft", "known_error": "In our tests of r²SCAN on nine mostly stiff crystals without moments, the gap's dE/d ln V was on average 1.0 eV from the measured one and its dE/dP 7 meV per GPa, though a soft crystal's error per GPa can be many times that."}, "notes": ["The slopes leave out spin–orbit coupling, which can change them."], "caution": "Some of these results are doubtful; see the notes after them.", "structure": {"cell": {"a": 9.275, "c": 5.918}, "sites": [["Nb", "8g", 0.0964, 0.199, 0.2553], ["Co", "2a", 0, 0, 0], ["Co", "8g", 0.1075, 0.7132, 0.4776], ["Sb", "2c", 0, 0.5, 0.25], ["Sb", "8g", 0.0913, 0.218, 0.7562]], "relaxed_in": "r²SCAN", "starting_structure": "a calculated one from the Open Quantum Materials Database"}, "values": {"gap_slope_with_pressure_meV_per_GPa": 5.2, "gap_slope_with_log_volume_eV": -0.79, "least_direct_gap_slope_with_log_volume_eV": -1.08, "hydrostatic_bulk_modulus_GPa": 152}, "ground_state": {"method": "r²SCAN", "program": "dft", "energy_above_hull_meV_per_atom": 0, "band_gap_eV": 1.18, "band_gap_with_spin_orbit_eV": 1.18, "magnetic_order": "none"}, "notes_on_the_results": {"notes": ["With 2% less and more volume (steps of 0.02 in ln V), and the shape and atoms relaxed, the pressure changes by +3.19 and −2.91 GPa, which is a bulk modulus of 152 GPa. Each 1% of volume changes a by 0.34% and c by 0.32%.", "The r²SCAN gap changes by +15 meV when squeezed and by −17 meV when stretched, so dE/d ln V is −0.79 eV and dE/dP is 5.2 meV per GPa.", "The least direct gap changes by +21 meV when squeezed and by −22 meV when stretched, so its dE/d ln V is −1.08 eV and its dE/dP is 7.1 meV per GPa.", "A slope of under 1 eV in the volume is within the method's error, so even its sign is unsure.", "The remaining notes are on the crystal's structure and ground state.", "Without spin–orbit coupling, a narrow gap in r²SCAN of a compound of Sb, Te, Hg or Tl can be too wide as well as too narrow."]}, "run_times": {"this_property": ["r²SCAN relaxation in a fixed cell, 5 runs (14 atoms, 160 k-points): from 13 s (1 step) to 27 s (4 steps) on 16 vCPUs (AMD EPYC), summing to 1.7 min.", "r²SCAN single point with band energies, 3 runs (14 atoms): from 21 s (32 k-points, bands at 28 k-points) to 26 s (32 k-points, bands at 40 k-points) on 4 vCPUs (AMD EPYC), summing to 69 s.", "Together these used 31 vCPU-minutes."]}}